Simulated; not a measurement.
{"formula": "TaNb3Mo", "space_group": "P-1", "property": "electric field gradients and quadrupole couplings", "method": {"name": "r²SCAN", "program": "dft", "known_error": "In our tests on 74 crystals, 83 quadrupole couplings of various elements lay typically 10% from the measured ones, and within 25% four times in five, though small ones can be far off."}, "notes": ["The gradients are for atoms at rest. Vzz is the tensor's principal value of largest size. A coupling is the size of eQVzz/h, for the isotope's tabulated quadrupole moment Q (Stone, IAEA, INDC(NDS)-0833, 2021). A site's number counts its element's sites in the structure's order.", "Spin–orbit coupling is left out, which can move the gradients at and beside Ta. In our tests it moved some heavy elements' by next to nothing, and Bi's in Bi₂Se₃ by over half."], "caution": "Some of these results are doubtful; see the notes after them.", "values": {"sites": {"Ta": {"Vzz_1e21_V_per_m2": 1.92, "asymmetry": 0.91, "isotope": "181Ta", "quadrupole_coupling_size_MHz": 147, "highest_NQR_line_MHz": 28.6}, "Nb1": {"Vzz_1e21_V_per_m2": 0.9, "asymmetry": 0.15, "Vzz_axis": "at 88° to its shortest bond (to Mo)", "isotope": "93Nb", "quadrupole_coupling_size_MHz": 6.93, "highest_NQR_line_MHz": 1.15}, "Nb2": {"Vzz_1e21_V_per_m2": -1.61, "asymmetry": 0.56, "Vzz_axis": "at 26° to its shortest bond (to Mo)", "isotope": "93Nb", "quadrupole_coupling_size_MHz": 12.5, "highest_NQR_line_MHz": 2.02}, "Nb3": {"Vzz_1e21_V_per_m2": -1.68, "asymmetry": 0.61, "Vzz_axis": "at 49° to its shortest bond (to Mo)", "isotope": "93Nb", "quadrupole_coupling_size_MHz": 13.0, "highest_NQR_line_MHz": 2.1}, "Mo1": {"Vzz_1e21_V_per_m2": -1.59, "asymmetry": 0.55, "isotope": "95Mo", "quadrupole_coupling_size_MHz": 0.844, "highest_NQR_line_MHz": 0.24}, "Mo2": {"Vzz_1e21_V_per_m2": -1.65, "asymmetry": 0.75, "isotope": "95Mo", "quadrupole_coupling_size_MHz": 0.876, "highest_NQR_line_MHz": 0.242}}}, "structure": {"cell": {"a": 5.445, "b": 5.435, "c": 6.479, "alpha": 72.8, "beta": 72.79, "gamma": 84.63}, "sites": [["Ta", "2i", 0.1969, 0.6134, 0.2969], ["Nb", "2i", 0.2018, 0.6095, 0.798], ["Nb", "2i", 0.3858, 0.1983, 0.6038], ["Nb", "2i", 0.3872, 0.1951, 0.1045], ["Mo", "1a", 0, 0, 0], ["Mo", "1b", 0, 0, 0.5]], "relaxed_in": "r²SCAN", "starting_structure": "a calculated one from the Alexandria database"}, "ground_state": {"method": "r²SCAN", "program": "dft", "energy_above_hull_meV_per_atom": 16, "magnetic_order": "none"}, "notes_on_the_results": {"notes": ["At Nb1, a coarser mesh of k-points changes the gradient by 9%.", "By Löwdin's projections, Nb1's d orbitals hold 4.32 electrons, and dxy + dx²−y² − (dxz + dyz)/2 − dz² is −0.01, with z along the axis of Vzz; Nb2's d orbitals hold 4.34 electrons, and dxy + dx²−y² − (dxz + dyz)/2 − dz² is +0.01, with z along the axis of Vzz; Nb3's d orbitals hold 4.34 electrons, and dxy + dx²−y² − (dxz + dyz)/2 − dz² is +0.02, with z along the axis of Vzz. These counts move charge from anions to cations, so they compare only between sites with like neighbours, and to about 0.03 electron. A positive imbalance makes Vzz more positive, but uneven p orbitals, which aren't counted, often outweigh it.", "At Ta, Mo1 and Mo2, a coarser mesh of k-points may change the gradient by up to a quarter, or by 0.04 × 10²¹ V/m² where it is small.", "Where the asymmetry is near 1, Vzz's sign and axis say little."]}, "run_times": {"this_property": ["r²SCAN single point with electric field gradients, 2 runs (10 atoms): 34 s (1,152 k-points) and 60 s (2,250 k-points) on 16 vCPUs (AMD EPYC).", "r²SCAN single point (10 atoms, 486 k-points): 21 s on 16 vCPUs (AMD EPYC).", "Together these used 31 vCPU-minutes."]}}